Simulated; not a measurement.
{"formula": "TaAgAu2", "space_group": "P4/mmm", "property": "Bader charges", "method": {"name": "r²SCAN, with Bader's analysis of the density", "program": "our DFT code", "known_error": "In our tests on over 100 crystals, our DFT code's and VASP's mean charges of an element differed by 0.01 e in the median, and by about 0.3 e at most, in perchlorates, where our DFT code's match a calculation with all the electrons."}, "notes": ["A Bader charge is not an oxidation state: in a salt it's usually smaller, and in an alloy it also counts how the atoms share the space.", "Our own script averages the atoms' charges, and gives any maximum of the density on a bond between two like atoms of a non-metal or metalloid to those atoms.", "Electrons between the atoms, as in an electride, count as an atom's unless the density has a maximum there.", "The values leave out spin–orbit coupling."], "structure": {"cell": {"a": 2.926, "c": 8.108}, "sites": [["Ta", "1a", 0, 0, 0], ["Ag", "1b", 0, 0, 0.5], ["Au", "2h", 0.5, 0.5, 0.2439]], "relaxed_in": "r²SCAN", "starting_structure": "a calculated one from the Alexandria database"}, "values": {"mean_charges_e": {"Ta": 1.2, "Ag": 0.12, "Au": -0.66}, "mean_basin_volumes_Å3": {"Ta": 14.2, "Ag": 16.3, "Au": 19.4}}, "ground_state": {"method": "r²SCAN", "program": "our DFT code", "energy_above_hull_meV_per_atom": 49, "magnetic_order": "none"}, "run_times": {"this_property": ["Our DFT code, r²SCAN single point with Bader charges (4 atoms, 3,072 k-points): 19 s on 4 vCPUs (AMD EPYC)."]}}